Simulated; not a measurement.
{"formula": "GeSb2Te4", "space_group": "R3m", "property": "Seebeck coefficient against doping and temperature", "of": {"carriers": "holes"}, "method": {"name": "Boltzmann equation at a constant relaxation time, on r²SCAN's bands with spin–orbit coupling and without rVV10", "program": "The DFT code and BoltzTraP2 26.3.1", "known_error": "In our tests on six undoped semimetals at 300 K, it had the wrong sign in four, and missed the measured coefficients by 9 to 177 μV/K. In later tests with the DFT code on ScAs and WSi₂, whose bands overlap by over 1 eV, it had the right signs, and missed their small coefficients by up to 7 μV/K. In our tests on 18 doped crystals with gaps under 1 eV in r²SCAN, it missed 76 measured coefficients by 24 μV/K in the median, and nine in ten by under 100."}, "notes": ["BoltzTraP2 interpolated the bands from 493 k-points that symmetry leaves distinct, and misses further points near the edges by about 5 meV.", "Each mass is that of one parabolic band with as many holes and the same conductivity or Seebeck coefficient. Those are of the holes alone, and count the undoped crystal's own among them.", "The values without an axis are for grains of all orientations side by side.", "While one sign of carrier conducts, the coefficient depends on how the relaxation time changes with energy, and not on its length. The second set of values has scattering in proportion to the density of states, which in doped crystals missed measurements by more, nearly always falling short, and sometimes had the wrong sign. Among undoped semimetals it had the measured sign in CoSi, NbP, NbAs, TaAs and ScAs, but on r²SCAN's bands not in Fe₂VAl.", "Doping only moves the Fermi level in the static crystal's bands, which is crude at 10²¹ per cm³. Phonon drag and polarons are left out, and whether the crystal can be so doped or so heated isn't calculated.", "The remaining notes are on the crystal's structure and ground state.", "Without spin–orbit coupling, a narrow gap in r²SCAN+rVV10 of a compound of Sb, Te, Hg or Tl can be too wide as well as too narrow.", "With spin–orbit coupling a gap in r²SCAN+rVV10 is usually too narrow, so it needn't be nearer the real one than the gap without."], "caution": "Some of these results are doubtful; see the notes after them.", "structure": {"cell": {"a": 4.243, "c": 41.948}, "sites": [["Ge", "3a", 0, 0, 0], ["Sb", "3a", 0, 0, 0.1452], ["Sb", "3a", 0, 0, 0.5739], ["Te", "3a", 0, 0, 0.2821], ["Te", "3a", 0, 0, 0.4379], ["Te", "3a", 0, 0, 0.7], ["Te", "3a", 0, 0, 0.8603]], "relaxed_in": "r²SCAN+rVV10", "starting_structure": "a calculated one from the Materials Project"}, "values": {"net_doping_per_cm3": [1e+18, 1e+19, 1e+20, 1e+21], "seebeck_coefficient_microvolt_per_K": {"300 K": [50, 77, 71, 20], "600 K": [44, 61, 113, 40], "900 K": [27, 37, 101, 64]}, "seebeck_coefficient_with_scattering_by_density_of_states_microvolt_per_K": {"300 K": [5, 19, 6, -11], "600 K": [2, 5, 19, -2], "900 K": [8, 9, 17, 4]}, "seebeck_coefficient_by_axis_microvolt_per_K": {"a": {"300 K": [38, 68, 70, 18], "600 K": [29, 47, 108, 36], "900 K": [14, 24, 91, 58]}, "c": {"300 K": [121, 122, 71, 28], "600 K": [137, 144, 134, 55], "900 K": [96, 106, 147, 83]}}, "conductivity_over_relaxation_time_1e18_per_ohm_m_s": {"300 K": [3.4, 4.0, 12, 54], "600 K": [6.1, 6.3, 11, 52], "900 K": [9.8, 9.9, 13, 49]}, "conductivity_over_relaxation_time_by_axis_1e18_per_ohm_m_s": {"a": {"300 K": [4.4, 4.9, 14, 61], "600 K": [7.9, 8.1, 14, 59], "900 K": [12, 13, 16, 56]}, "c": {"300 K": [1.5, 2.0, 6.8, 38], "600 K": [2.6, 2.8, 6.5, 37], "900 K": [4.5, 4.7, 7.1, 36]}}, "undoped_seebeck_coefficient_microvolt_per_K": {"300 K": 46, "600 K": 42, "900 K": 25}, "undoped_seebeck_coefficient_with_scattering_by_density_of_states_microvolt_per_K": {"300 K": 3, "600 K": 2, "900 K": 8}, "undoped_seebeck_coefficient_by_axis_microvolt_per_K": {"a": {"300 K": 33, "600 K": 27, "900 K": 13}, "c": {"300 K": 119, "600 K": 136, "900 K": 95}}, "undoped_conductivity_over_relaxation_time_1e18_per_ohm_m_s": {"300 K": 3.4, "600 K": 6.1, "900 K": 9.8}, "undoped_conductivity_over_relaxation_time_by_axis_1e18_per_ohm_m_s": {"a": {"300 K": 4.3, "600 K": 7.9, "900 K": 12}, "c": {"300 K": 1.5, "600 K": 2.5, "900 K": 4.5}}, "undoped_carriers_of_each_sign_per_cm3": {"300 K": 1e+19, "600 K": 2.7e+19, "900 K": 5.9e+19}, "fermi_level_below_the_valence_band_top_eV": {"300 K": [0.02, 0.03, 0.13, 0.4], "600 K": [0.01, 0.02, 0.1, 0.39], "900 K": [0.0, 0.01, 0.08, 0.37]}, "conductivity_mass_in_electron_masses": {"300 K": [0.15, 0.15, 0.24, 0.52], "600 K": [0.22, 0.23, 0.28, 0.55], "900 K": [0.3, 0.31, 0.34, 0.58]}, "seebeck_mass_in_electron_masses": {"300 K": [0.43, 0.43, 0.54, 0.68], "600 K": [0.53, 0.54, 0.61, 0.68], "900 K": [0.62, 0.63, 0.66, 0.74]}, "highest_power_factor_over_relaxation_time_1e10_W_per_m_K2_s": {"300 K": 7.1, "600 K": 18, "900 K": 27}, "doping_at_that_power_factor_per_cm3": {"300 K": 2e+20, "600 K": 2e+20, "900 K": 4e+20}, "seebeck_coefficient_at_that_power_factor_microvolt_per_K": {"300 K": 60, "600 K": 96, "900 K": 101}, "with_a_coefficient_of_at_least_100_microvolt_per_K": {"highest_power_factor_over_relaxation_time_1e10_W_per_m_K2_s": {"600 K": 18}, "doping_at_that_power_factor_per_cm3": {"600 K": 2e+20}, "seebeck_coefficient_at_that_power_factor_microvolt_per_K": {"600 K": 101}}, "overlap_of_these_bands_eV": 0.05}, "ground_state": {"method": "r²SCAN+rVV10", "program": "dft", "energy_above_hull_meV_per_atom": 15, "magnetic_order": "none"}, "notes_on_the_results": {"notes": ["The undoped crystal's own electrons and holes change the coefficient by 10 μV/K or more up to 10¹⁹ per cm³ at 300 K, up to 10²⁰ at 600 K and up to 10²⁰ at 900 K, and the second set's often at heavier doping and lower temperature too. Those values hang on the overlap, and on giving electrons and holes the same relaxation time. r²SCAN can close a real gap. HSE06 gives these bands no gap.", "The bands have an overlap of 0.05 eV, against a gap of 0.25 eV without spin–orbit coupling. A narrow gap or an overlap can change much with the method, and these results with it.", "Within 0.3 eV of their top, the valence bands have maxima at a point near k = (0, 0.08, 0.2) (6 valleys, with one spin) and at a point near k = (0.07, 0.07, 1.5) (6 valleys, with one spin, 0.15 eV lower). Here k is in the reciprocal axes of the conventional cell. Valleys with a barrier of under 15 meV between them count as one. Where the coupling parts the spins, a valley that is named for a point may lie beside it.", "The undoped values hang on the overlap, and the coefficient above all on the assumption that electrons and holes have the same relaxation time.", "The highest power factor is sought among the dopings of 10¹⁷ to 10²¹ per cm³ that give the coefficient the carriers' own sign, and leave the Fermi level within 0.5 eV of the overlap. At 300 and 600 K its coefficient is under 100 μV/K in size, so the carriers' own conduction of heat would leave a poor thermoelectric.", "The remaining notes are on the crystal's structure and ground state.", "Another structure of this formula, one from Alexandria in space group R-3m, lies 7 meV per atom below the crystal."]}, "run_times": {"this_property": ["r²SCAN single point, 2 runs (7 atoms): 5 s (49 k-points) and 8 s (196 k-points) on 4 vCPUs (AMD EPYC 9R45).", "r²SCAN single point with band energies, 3 runs (7 atoms, 121 k-points): from 6 s (bands at 3 k-points) to 14 s (bands at 88 k-points) on 4 vCPUs, summing to 30 s.", "r²SCAN+SOC single point with band energies, 4 runs (7 atoms, 100 k-points): from 9 s (bands at 24 k-points) to 79 s (bands at 261 k-points) on 16 vCPUs (AMD EPYC), summing to 2.7 min.", "BoltzTraP2, band interpolation and Boltzmann transport (7 atoms, 14 bands, 493 irreducible k-points): 19 s on 4 vCPUs (AMD EPYC).", "BoltzTraP2, band interpolation and search for valleys (7 atoms, 14 bands, 493 irreducible k-points): 16 s on 4 vCPUs (AMD EPYC).", "Together these used 48 vCPU-minutes."]}}